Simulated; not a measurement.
{"step": "SiF3* → SiF2* + F*", "face": "CoSi₂(110)", "about": "Part of a network of reactions for the thermal atomic layer deposition of CoSi2 on itself. The slab was cut from the crystal at rev-vdW-DF2's lattice (a = 5.349 Å), and is 7.6 Å thick, with its lowest 60% of atoms held and Co and Si outermost. In rev-vdW-DF2 its surface energy is 16% above that of the lowest face that was tried, (111), at chemical potentials midway between those of the film's equilibria with its two neighbouring solids. In rev-vdW-DF2's tests of this slab with Cl, CO and an adatom, a finer k-mesh than the energies' moved an energy of adsorption by up to 0.03 eV (1.8%), a wider cell (where the site was the same) by 0.02 eV (1.3%), and more held layers by 0.03 eV (1.8%), where the percentages are of those energies' mean size.", "method": "Plane-wave PAW DFT in our DFT code. rev-vdW-DF2 made the structures and vibrations, from starts that learned potentials proposed, and r²SCAN+rVV10, optB88-vdW and RPBE are single points on those structures. optB88-vdW is close kin to rev-vdW-DF2, so their agreement shows little, and RPBE has no dispersion, so it binds large fragments too weakly. A star marks what is adsorbed. Each fragment is alone in its cell on a clean face, where a film that grows is crowded and rough. Energies are electronic, with no zero-point energy unless they say so. The slab is Co30Si60, with its lowest 54 atoms held, in a cell of 1.21 nm² by 25 Å, with a dipole correction. Its k-mesh is 2×2 shifted for structures and 3×3 shifted for energies, which are extrapolated from a Gaussian smearing of 0.2 eV. Each energy had a search for lower electronic states. rev-vdW-DF2's also tested for a magnet, and the other methods have spin only where it found one. Wavenumbers are with the slab held still, so by the reduced mass the stretch of a bond to one of its atoms is too low, by up to about half where that atom is much the lighter. Reactants and products are each at their lowest found, and apart, from runs that aren't among those timed here. Atoms count as bonded within 1.22 times the sum of their covalent radii plus 0.1 Å, and hollows of different stacking aren't told apart.", "search": "The learned potential PET-MAD began 18 scans and 40 guesses with the bonds half made, and refined the lowest, which it also tried at 24 other places. Another learned potential climbed from 32 copies of the lowest tops. DFT tried 3 of the lowest paths, and a lower one may exist. Moves between sites and conformers are taken to be faster than the step. One calculator jumped between all these structures, which is the likely cause of any warning on its trajectory's energy.", "known_errors": ["Against 15 barriers of small molecules on Ru, Rh, Ir and NiAl, derived from measurements (three are those of functionals that match molecular beams, one of them RPBE), the mean absolute error was 0.41 eV (46% of the mean size) in rev-vdW-DF2, 0.50 (55%) in r²SCAN+rVV10, 0.35 (39%) in optB88-vdW and 0.16 (18%) in RPBE. On average rev-vdW-DF2 put the 7 from the gas 0.56 eV (77%) too low, the 5 splittings on the surface 0.29 eV (31%) too low and the 3 recombinations 0.28 eV (22%) too high. In rev-vdW-DF2, 29 differences between them of over 0.2 eV (0.87 on average) were 58% off, and 86% had the right sign. So rev-vdW-DF2 missed our pass mark (0.2 eV and 25%, with differences under 50% off and 85% right in sign). RPBE met it. Trends between faces are barely tested. No measured case had a halogen, a precursor or a large ligand, or was on Mo or a silicide.", "A random 162 steps were searched again on PET-MAD alone, about three times as hard and from another seed. In rev-vdW-DF2 its top was over 0.1 eV lower (about 14% of a typical barrier) in 24, and that much higher in 11. Only 10 of the lower ones were converged saddles that lead to the products, and those were at most 0.5 eV lower.", "As a test of the program alone, VASP made r²SCAN+rVV10 single points on the same structures for 1099 steps of smaller fragments without spin. Its barriers differed from our DFT code's by a mean 0.004 eV (0.6% of their mean size), and by at most 0.03."], "outcome": "The top is a saddle that was converged on DFT's forces, with a negative curvature along its mode. DFT relaxations from its two sides gave the structures before and after it. Those could stop at 0.05 eV/Å, so either may be a shelf and no true minimum.", "top_above_the_reactants_eV": {"rev-vdW-DF2": 0.5, "r²SCAN+rVV10": 0.54, "optB88-vdW": 0.52, "RPBE": 0.56, "range": "0.06 eV, 11% of their mean size (0.04 eV without RPBE)"}, "reaction_energy_eV": {"rev-vdW-DF2": 0.4, "r²SCAN+rVV10": 0.41, "optB88-vdW": 0.41, "RPBE": 0.44, "range": "0.04 eV, 10% of their mean size (0.01 eV without RPBE)", "signs": "agree"}, "rates": {"about": "By transition-state theory, at kT/h over the highest in free energy of the top and the two sides, with no tunnelling, diffusion or count of equivalent paths. Where two fragments meet, a constant is per site, and is to be multiplied by both coverages. The adsorbate's atoms vibrate harmonically on a rigid slab, with imaginary modes and those under 50 cm⁻¹ raised to that, which understates the entropy of what is loosely bound.", "°C": [200, 300, 400], "forward": {"rev-vdW-DF2_zero_point_change_to_the_top_eV": -0.03, "rev-vdW-DF2_prefactor_over_the_top_at_300_°C_per_s": "3.5e+12", "log10_rate_constant_per_s": {"rev-vdW-DF2": [7.5, 8.4, 9.1], "r²SCAN+rVV10": [7.1, 8.1, 8.8], "optB88-vdW": [7.3, 8.3, 8.9], "RPBE": [6.8, 7.9, 8.6], "range": [0.7, 0.5, 0.5], "range_without_RPBE": [0.4, 0.3, 0.3]}}, "backward": {"rev-vdW-DF2_zero_point_change_to_the_top_eV": -0.01, "rev-vdW-DF2_prefactor_over_the_top_at_300_°C_per_s": "3.1e+12", "log10_rate_constant_per_s": {"rev-vdW-DF2": [11.5, 11.7, 11.8], "r²SCAN+rVV10": [11.2, 11.4, 11.6], "optB88-vdW": [11.4, 11.6, 11.8], "RPBE": [11.3, 11.5, 11.7], "range": [0.3, 0.3, 0.2], "range_without_RPBE": [0.3, 0.3, 0.2]}}}, "in_rev-vdW-DF2": {"apart": {"SiF3*": "Si to 1 Co", "F*": "F to 1 Si", "SiF2*": "Si to 1 Co and 1 Si"}, "along_the_path": {"before": {"eV_against_the_top_on_the_structures_mesh": -0.48, "parting_Si2–F4_Å": 1.62, "bonded": "Si to 1 Co"}, "top": {"eV_against_the_top_on_the_structures_mesh": 0.0, "parting_Si2–F4_Å": 2.58, "bonded": "Si to 1 Co; F to 1 Si"}, "after": {"eV_against_the_top_on_the_structures_mesh": -0.09, "parting_Si2–F4_Å": 3.85, "bonded": "Si to 1 Co and 1 Si; F to 1 Si"}}, "at_the_top": {"bonds_to_the_slab_Å": {"Si2–Co(s)": [2.12], "F4–Si(s)": [1.7]}, "own_bonds_Å": {"F1–Si2": 1.6, "Si2–F3": 1.6}, "bader_charge_e": -0.61, "bader_charges_e": {"F1": -0.85, "Si2": 1.96, "F3": -0.84, "F4": -0.88}, "work_function_eV": {"clean": 5.09, "with_it": 5.34}, "d_band_centre_of_the_bonded_atoms_when_clean_eV": -1.17, "largest_move_of_a_slab_atom_Å": 0.22, "wavenumbers_cm-1": "40i 50 59 106 133 177 203 250 380 507 848 872", "structure_Å": "F1 0.00 0.00 3.09; Si2 -0.65 -1.12 2.15; F3 -1.02 -2.26 3.20; F4 1.53 -2.36 1.58; Co(s) -0.98 -1.10 0.05; Si(s) 0.87 -2.49 0.02"}}, "run_times": ["a search for a fragment's poses with the learned potential PET-MAD (94 atoms): 857 s on 16 vCPUs (Intel Xeon).", "a search for a step's saddles with the learned potential PET-MAD (94 atoms): 1,666 s on 16 vCPUs (Intel Xeon).", "rev-vdW-DF2 search for a saddle and its ends in our DFT code, with the learned potential PET-MAD choosing the steps (94 atoms): 1,804 s on 16 vCPUs (Intel Xeon).", "rev-vdW-DF2 relaxation of a slab in our DFT code (90 atoms): 25 s on 16 vCPUs (AMD EPYC).", "rev-vdW-DF2 single point on a slab in our DFT code, with a search for lower electronic states, 3 runs (90 to 94 atoms): 59 to 537 s each on 16 vCPUs (AMD EPYC, Intel Xeon).", "r²SCAN+rVV10 single point on a slab in our DFT code, with a search for lower electronic states, 2 runs (90 to 94 atoms): 132 to 145 s each on 16 vCPUs (AMD EPYC).", "optB88-vdW single point on a slab in our DFT code, with a search for lower electronic states, 2 runs (90 to 94 atoms): 85 to 154 s each on 16 vCPUs (Intel Xeon).", "RPBE single point on a slab in our DFT code, with a search for lower electronic states, 2 runs (90 to 94 atoms): 38 to 43 s each on 16 vCPUs (AMD EPYC).", "searches for saddles and their ends with a learned potential, and not DFT (94 atoms): 19 s on one shared H100.", "rev-vdW-DF2 force constants of an adsorbate by finite differences in our DFT code (94 atoms): 698 s on 16 vCPUs (Intel Xeon)."]}